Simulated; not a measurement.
{"formula": "BaLaCoO4", "space_group": "Cm", "property": "band gap", "method": {"name": "HSE06, without phonons or spin–orbit coupling", "program": "dft", "known_error": "In our tests HSE06 and r²SCAN disagreed on which magnets are half-metals, as on Co₂MnSi and Co₂FeSi, and we have no test of one spin's gap against measurement."}, "notes": ["HSE06 exaggerates a metal's splitting of the spins, and can make a half-metal of one that really has no such gap, or no moments.", "The calculation keeps the crystal's symmetry, so it could miss a gap that needs orbitals or charges to order, or atoms to pair.", "The remaining notes are on the crystal's structure and ground state.", "r²SCAN+U can choose the wrong magnetic order, or give one to a crystal that really has none.", "With a U, an order of the d orbitals can distort a crystal far more than it really does."], "caution": "The crystal's structure or ground state is in some doubt; see the notes after the results.", "structure": {"cell": {"a": 5.547, "b": 5.532, "c": 6.973, "beta": 113.15}, "sites": [["Ba", "2a", 0, 0, 0], ["La", "2a", 0.2861, 0, 0.5625], ["Co", "2a", 0.6467, 0, 0.2872], ["O", "2a", 0.4727, 0, 0.9388], ["O", "2a", 0.7985, 0, 0.601], ["O", "4b", 0.4059, 0.2498, 0.3081]], "relaxed_in": "r²SCAN+U (U = 2.3 eV on Co)", "starting_structure": "a calculated one from the Alexandria database"}, "values": {"band_gap_eV": 0.0, "gap_of_one_spin_eV": 3.0, "sizes_of_the_largest_moments_within_atomic_spheres_μB": {"Co": 2.08}}, "ground_state": {"method": "r²SCAN+U", "program": "dft", "energy_above_hull_meV_per_atom": 54, "band_gap_eV": 0.0, "magnetic_order": "ferromagnetic", "kind_of_order_is_decided_in_this_method": false}, "notes_on_the_results": {"notes": ["It is a half-metal in HSE06: the minority spin has a gap of 3.00 eV, with the Fermi level about 1.0 eV above the gap's lower edge.", "In r²SCAN+U it is a half-metal too.", "The remaining notes are on the crystal's structure and ground state.", "The crystal's structure is within 0.1 Å of space group I4mm.", "The crystal's relaxation began in space group I4mm with 7 atoms in the primitive cell, and didn't keep that symmetry.", "The crystal lies 54 meV per atom above another structure of this formula, one built by analogy with a form of BaLaGaO₄, in space group P2_12_12_1.", "The magnetic order is undecided, since the lowest states are too close to rank with confidence.", "The crystal comes out as a metal with its U, which suits insulators: a U favours moments, and an order of charges or orbitals that would open a gap can be missed."]}, "run_times": {"this_property": ["HSE06 single point with band energies, 2 runs (7 atoms, 144 k-points, bands at 6 k-points, spin-polarised): 53 to 74 s each on 16 vCPUs (AMD EPYC).", "PBEsol+U single point, 6 runs (7 atoms, 30 k-points, spin-polarised): 7 to 12 s each on 4 vCPUs (AMD EPYC), summing to 59 s.", "PBEsol+U search for the lowest filling of the orbitals (7 atoms, 30 k-points, spin-polarised, light settings): 71 s on 4 vCPUs (AMD EPYC).", "Together these used 43 vCPU-minutes."]}}